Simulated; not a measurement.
{"formula": "FeNiIr2", "space_group": "P4/mmm", "property": "relaxed structure and formation energy", "method": {"name": "r²SCAN", "program": "dft", "known_error": "On magnetic metals in our tests, it missed measured formation enthalpies by 0.08 eV per atom and volumes by 2% on average. Its competing phases and elements may have used any of our builds. Put on one zero, their energies agreed within 0.13 meV per atom in nine of ten, but about one magnetic run in fifty ended in another state."}, "notes": ["A learned potential took the relaxation's first steps, and DFT finished it. No distortion of lower symmetry was looked for, except any that an order of spins or orbitals brings, so the crystal may be unstable against one.", "The values with spin–orbit coupling rest on a further run, with no atom moved and the spins started along c. All the others leave it out.", "The hull is built from a list of measured and predicted phases of these elements, in the same method. Most of those were relaxed by a learned potential and then loosely by DFT, which in a few left the potential's cell as it was.", "In our tests the cohesive energies of 22 transition metals missed by 0.4 eV per atom on average, and a compound carries its elements' errors in proportion.", "The states at the Fermi level are averaged over about 0.1 eV.", "The formation energy is relative to ferromagnetic bcc Fe, ferromagnetic fcc Ni and fcc Ir.", "Our list of phases has no other structure of this formula, so none was compared.", "r²SCAN puts the magnetic metals Cr, Fe and Co too low in energy beside many of their compounds, so one that has been made can seem unstable, most of all where that element is among its competing phases. In our tests, the formation energies of CoSb, Co₂P, Zr₂Co, HfCo₂, FeGe, FeSi and Cr₃Si lay about 0.1 to 0.2 eV per atom above measured ones, but those of Pt's alloys with Cr or Fe (CrPt₃, FePt, FePt₃ and Fe₃Pt) lay about as far below.", "r²SCAN can give a metal moments that are too large, or that the real one lacks, and can choose the wrong order."], "values": {"formation_energy_eV_per_atom": -0.101, "energy_above_hull_meV_per_atom": 18, "cohesive_energy_eV_per_atom": 5.99, "band_gap_eV": 0.0, "states_at_fermi_level_per_eV_per_atom": 0.72, "unenhanced_sommerfeld_coefficient_mJ_per_K2_per_mol_of_atoms": 1.69, "density_g_per_cm3": 16.15, "volume_Å3_per_atom": 12.83, "magnetic_order": "antiferromagnetic", "kind_of_order_is_decided_in_this_method": true, "net_moment_μB_per_formula_unit": 0.0, "formation_energy_with_spin_orbit_eV_per_atom": -0.107, "band_gap_with_spin_orbit_eV": 0.0, "states_at_fermi_level_with_spin_orbit_per_eV_per_atom": 0.74, "dimensions_of_bonding": 3, "is_polar": false, "nearest_neighbours_Å": {"Fe–Ir": 2.6, "Ni–Ir": 2.6}, "neighbours": {"Fe": "8 Ir at 2.60 Å and 4 Ni at 2.70 Å [cuboctahedron]", "Ni": "8 Ir at 2.60 Å and 4 Fe at 2.70 Å [cuboctahedron]", "Ir": "4 Fe at 2.60 Å, 4 Ni at 2.60 Å and 4 Ir at 2.70 Å [cuboctahedron]"}, "shortest_distances_of_other_pairs_Å": {"Fe–Fe": 3.51, "Ni–Ni": 3.51}, "lowest_mixture_of_other_formulas": [{"formula": "FeIr7", "space_group": "Fm-3m", "share_of_atoms": 0.444, "formation_energy_eV_per_atom": -0.071, "structure_is_from": "Alexandria"}, {"formula": "FeNi3", "space_group": "Pm-3m", "share_of_atoms": 0.333, "formation_energy_eV_per_atom": -0.13, "structure_is_from": "the Materials Project"}, {"formula": "FeIr", "space_group": "Pm-3m", "share_of_atoms": 0.222, "formation_energy_eV_per_atom": -0.2, "structure_is_by_analogy": true}], "energy_above_that_mixture_meV_per_atom": 18}, "structure": {"cell": {"a": 3.823, "c": 3.511}, "sites": [["Fe", "1a", 0, 0, 0], ["Ni", "1c", 0.5, 0.5, 0], ["Ir", "2e", 0, 0.5, 0.5]], "relaxed_in": "r²SCAN", "before_relaxation": {"source": "a calculated one from the Alexandria database", "space_group": "P4/mmm", "cell": {"a": 3.796, "c": 3.62}, "sites": [["Fe", "1a", 0, 0, 0], ["Ni", "1c", 0.5, 0.5, 0], ["Ir", "2e", 0, 0.5, 0.5]]}}, "run_times": {"relaxation_and_ground_state": ["The learned potential PET-OMat, first guess at the structure, which DFT may not use (4 atoms): 10 s on 4 vCPUs (AMD EPYC).", "r²SCAN single point, 10 runs: from 7 s (4 atoms, 864 k-points, light settings) to 39 s (8 atoms, 432 k-points, spin-polarised, light settings) on 4 vCPUs (Intel Xeon), summing to 3.1 min.", "r²SCAN relaxation (4 atoms, 686 k-points, spin-polarised, 5 steps): 16 s on 4 vCPUs (Intel Xeon).", "r²SCAN relaxation, 2 runs (spin-polarised, 5 steps): 5 s (8 atoms, 350 k-points) and 18 s (4 atoms, 4,056 k-points) on 16 vCPUs.", "r²SCAN single point with band energies (8 atoms, 882 k-points, bands at 213 k-points, spin-polarised): 19 s on 16 vCPUs (Intel Xeon).", "r²SCAN single point with density of states (8 atoms, 250 k-points, 2,000-point k-mesh for the density of states, spin-polarised): 13 s on 16 vCPUs (Intel Xeon).", "r²SCAN+SOC single point with density of states (8 atoms, 250 k-points, 2,000-point k-mesh for the density of states): 33 s on 16 vCPUs (Intel Xeon).", "Together these used 38 vCPU-minutes."]}}